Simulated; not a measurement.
{"formula": "LaCu2PuO2Te2", "space_group": "P4mm", "property": "band gap", "method": {"name": "HSE06, without phonons or spin–orbit coupling", "program": "dft", "known_error": "We have no test on such magnets, and in our tests on four magnetic dioxides of actinides HSE06 missed the measured gap by 0.3 eV on average."}, "notes": ["Whether the gap is direct is judged in the zone of the magnetic cell, which is twice as large as the crystal's primitive cell and folds its bands.", "Spin–orbit coupling, which is left out, splits a partly filled f shell, and may change this gap markedly.", "The remaining notes are on the crystal's structure and ground state.", "A partly filled 5f shell has several states in r²SCAN, and a calculation can end in one that is up to 0.1 eV per atom above the lowest, with another gap and another ranking of the magnetic orders.", "r²SCAN puts the filled 5f levels of plutonium too high and the empty ones too low, so the real gap may be much wider than r²SCAN's.", "r²SCAN can choose the wrong magnetic order, or give one to a crystal that really has none."], "caution": "Some of these results are doubtful; see the notes after them.", "values": {"band_gap_eV": 1.89, "gap_type": "direct", "least_direct_gap_eV": 1.89, "band_gap_with_spin_orbit_eV": null}, "structure": {"cell": {"a": 4.134, "c": 9.368}, "sites": [["La", "1a", 0, 0, 0], ["Cu", "2c", 0.5, 0, 0.3746], ["Pu", "1b", 0.5, 0.5, 0.7497], ["O", "2c", 0.5, 0, 0.8685], ["Te", "1a", 0, 0, 0.5495], ["Te", "1b", 0.5, 0.5, 0.197]], "relaxed_in": "r²SCAN", "starting_structure": "a calculated one from the Open Quantum Materials Database"}, "ground_state": {"method": "r²SCAN", "program": "dft", "energy_above_hull_meV_per_atom": 32, "band_gap_eV": 0.48, "band_gap_with_spin_orbit_eV": 0.42, "magnetic_order": "antiferromagnetic"}, "notes_on_the_results": {"notes": ["HSE06's state is the lower of two that were found with the d or f orbitals filled differently, by 6 meV per atom.", "HSE06 with spin–orbit coupling isn't set up here for magnets. The change that the coupling makes in r²SCAN would leave a gap of 1.83 eV, but what it does to this partly filled shell there needn't hold in HSE06.", "The remaining notes are on the crystal's structure and ground state.", "The ground state's moments on plutonium are the spins alone, without the orbital moments that spin–orbit coupling brings. The real moments on plutonium, and their order, may be quite different, or they may vanish.", "In its magnetic order, a distortion strains the crystal by up to 0.2%, which is averaged out in the structure that is given."]}, "run_times": {"this_property": ["HSE06 single point with band energies, 2 runs (16 atoms, 45 k-points, bands at 10 k-points, spin-polarised): 12 min to 4.2 h each on 16 vCPUs.", "PBEsol+U single point, 2 runs (16 atoms, 8 k-points, spin-polarised): 46 s each on 4 vCPUs (Intel Xeon).", "PBEsol+U search for the lowest filling of the orbitals (16 atoms, 8 k-points, spin-polarised, light settings): 11 min on 4 vCPUs (Intel Xeon).", "Together these used 70 vCPU-hours."]}}